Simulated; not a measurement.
{"formula": "SrWO4", "space_group": "I4_1/a", "property": "an insulator's gap by GW with its levels iterated, and r²SCAN's screening held", "method": {"name": "evGW₀, starting from the crystal as relaxed in r²SCAN", "program": "VASP 6.6.1; our DFT code", "as_run": ["evGW₀, by VASP on top of our DFT code's G₀W₀, on the structure that r²SCAN relaxed in our DFT code, without spin–orbit coupling or phonons. The levels in G are iterated, while the orbitals and the screening stay r²SCAN's."], "by_quantity": ["band gap, least direct gap: evGW₀"], "in_general": "The quasiparticle levels are put back into the Green's function until they reproduce themselves, while the orbitals and the screening stay r²SCAN's. That suits s and p semiconductors, and fails where r²SCAN's bands are poor. Spin–orbit coupling and phonons are left out. On nine simple solids it missed measured gaps, with phonons' effect removed, by 0.1 eV on average and 0.4 at worst. Our DFT code calculates the first step and VASP the further cycles. Our own scripts extrapolate the first step in plane waves and k-points, add the cycles' change, and interpolate onto denser bands."}, "notes": ["evGW₀, by VASP on top of our DFT code's G₀W₀, on the structure that r²SCAN relaxed in our DFT code, without spin–orbit coupling or phonons. The levels in G are iterated, while the orbitals and the screening stay r²SCAN's."], "structure": {"origin_choice": 2, "cell": {"a": 5.431, "c": 11.93}, "sites": [["Sr", "4a", 0, 0.25, 0.125], ["W", "4b", 0, 0.25, 0.625], ["O", "16f", 0.1411, 0.015, 0.7076]], "relaxed_in": "r²SCAN", "starting_structure": "a calculated one from the Materials Project"}, "values": {"band_gap_by_evGW₀_in_eV": 7.44, "least_direct_gap_by_evGW₀_in_eV": 7.44}, "notes_on_the_results": {"notes": ["Band gap by evGW₀: 7.44 eV, direct, at Γ. Other k-points, in another valley or along a flat band, lie so near an edge in energy that whether the gap is direct is too close to tell. Taken at face value, the valence band is 0.03 eV lower at a point near k = (0, 0, 0.5) than at Γ, and the conduction band is 0.03 eV higher at a point near k = (0, 0, 0.5) than at Γ. Here k is in the reciprocal axes of the conventional cell.", "Between the two edge states r²SCAN gives a gap of 4.97 eV, one step of GW from it gives 7.08 and evGW₀ gives 7.44.", "One step keeps only the share Z of the correction, 0.77 at the top and 0.82 at the bottom, and iterating the levels restores part of the rest.", "Convergence: the first step is our DFT code's, extrapolated in its k-mesh and basis, with a remainder that is fitted to higher cutoffs in small cells. What the cycles add to it is VASP's, on 16 k-points with the screening cut off at 100 eV. The numerical error is about ±0.09 eV, its largest part from the first step's extrapolations.", "Spin–orbit coupling narrows r²SCAN's gap by 0.05 eV, which isn't included."], "on_the_method": {"caveats": ["The numerical error is about ±0.09 eV, its largest part from the first step's extrapolations."], "uncertainty_of_the_calculation": {"band gap": "0.09 eV"}}}, "run_times": {"this_calculation": ["Our DFT code, G₀W₀@r²SCAN quasiparticle energies with their ground state, 5 runs (12 atoms): from 15 s (4 k-points, 448 bands, 100 eV screening cutoff) to 62 s (32 k-points, 448 bands, 100 eV screening cutoff) on 4 vCPUs (Intel Xeon), summing to 3.1 min.", "Our DFT code, G₀W₀@r²SCAN quasiparticle energies with their ground state (12 atoms, 4 k-points, 1,737 bands, 260 eV screening cutoff): 23 s on 16 vCPUs (Intel Xeon).", "Our DFT code, r²SCAN single point with band energies (12 atoms, 75 k-points, bands at 5 k-points): 11 s on 4 vCPUs (Intel Xeon).", "Our DFT code, r²SCAN+SOC single point with band energies (12 atoms, 75 k-points, with a search for the band edges over many further k-points): 35 s on 16 vCPUs (Intel Xeon)."]}}